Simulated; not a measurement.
{"formula": "Ba4OBr6", "space_group": "P6_3mc", "property": "Seebeck coefficient against doping and temperature", "of": {"carriers": "electrons"}, "method": {"name": "Boltzmann equation at a constant relaxation time, on HSE06's bands with spin–orbit coupling, as our own script fitted them to its levels and r²SCAN's", "program": "The DFT code and BoltzTraP2 26.3.1", "known_error": "In our only tests with gaps over 1 eV in r²SCAN, on three oxides and TiCoSb, whose gaps reach 2.2 eV, it fell short of all 14 measured coefficients, typically by a third."}, "notes": ["BoltzTraP2 interpolated the bands from 28 k-points that symmetry leaves distinct, and misses further points near the edges by about 7 meV.", "Each mass is that of one parabolic band with as many electrons and the same conductivity or Seebeck coefficient.", "The values without an axis are for grains of all orientations side by side.", "While one sign of carrier conducts, the coefficient depends on how the relaxation time changes with energy, and not on its length. The second set of values has scattering in proportion to the density of states, which in doped crystals missed measurements by more, nearly always falling short, and sometimes had the wrong sign.", "Doping only moves the Fermi level in the static crystal's bands, which is crude at 10²¹ per cm³. Phonon drag and polarons are left out, and whether the crystal can be so doped or so heated isn't calculated.", "The remaining notes are on the crystal's structure and ground state.", "The gap of a halide in r²SCAN+rVV10 is typically 25 to 35% too narrow, by our tests."], "caution": "Some of these results are doubtful; see the notes after them.", "structure": {"cell": {"a": 10.326, "c": 7.861}, "sites": [["Ba", "2b", "1/3", "2/3", 0], ["Ba", "6c", 0.1989, 0.8011, 0.4179], ["O", "2b", "1/3", "2/3", 0.3189], ["Br", "6c", 0.1413, 0.8587, 0.0228], ["Br", "6c", 0.4703, 0.5297, 0.7106]], "relaxed_in": "r²SCAN+rVV10", "starting_structure": "a calculated one from the Materials Project"}, "values": {"seebeck_coefficient_microvolt_per_K": null}, "ground_state": {"method": "r²SCAN+rVV10", "program": "dft", "energy_above_hull_meV_per_atom": 0, "magnetic_order": "none"}, "notes_on_the_results": {"notes": ["The fit to HSE06's levels misses by more than our check allows. So the figures are only a guide, and aren't counted as this crystal's values.", "Its coefficient falls faster with doping than any band allows, so the sums have failed.", "The bands are r²SCAN's, corrected by a fit to HSE06's own levels at 45 k-points. Near the edges the fit misses a point that is left out of it by about 39 meV, on average.", "The bands have a gap of 5.68 eV, against a gap of 5.09 eV in r²SCAN with spin–orbit coupling.", "Within 0.3 eV of their bottom, the conduction bands have minima at Γ (one valley), at a point near k = (0.35, 0, 0.04) (6 valleys, 0.20 eV higher), at a point near k = (0.12, 0, 0.04) (6 valleys, 0.23 eV higher) and at K (2 valleys, 0.28 eV higher). Here k is in the reciprocal axes of the conventional cell. Near the conduction band's bottom the fit misses one of HSE06's own levels by 105 meV, so a valley there may be only the fit's, and the electrons' masses and coefficients may be well off. Valleys with a barrier of under 15 meV between them count as one.", "The highest power factor is sought among the dopings of 10¹⁷ to 10²¹ per cm³ that give the coefficient the carriers' own sign, and leave the Fermi level within 0.5 eV of the gap. At 300 K its coefficient is under 100 μV/K in size, so the carriers' own conduction of heat would leave a poor thermoelectric."]}, "run_times": {"this_property": ["r²SCAN single point, 2 runs (22 atoms): 23 s (3×3×3 k-mesh) and 39 s (80 k-points) on 4 vCPUs (AMD EPYC).", "r²SCAN single point with band energies, 2 runs (22 atoms, 3×3×3 k-mesh): 15 s (bands at 17 k-points) and 20 s (bands at 25 k-points) on 16 vCPUs (AMD EPYC).", "r²SCAN+SOC single point with band energies, 6 runs (22 atoms, 3×3×3 k-mesh): from 21 s (bands at 3 k-points) to 69 s (bands at 10 k-points) on 16 vCPUs, summing to 4.1 min.", "Gaussian-process model of a hybrid's correction to the bands, 4 runs: 1 to 2 s each on 4 vCPUs (AMD EPYC), summing to 7 s.", "HSE06+SOC single point with band energies, 7 runs (22 atoms, 12 k-points, light settings): from 8.5 min to 21 min (both of those: bands at 6 k-points) on 32 vCPUs (Intel Xeon), summing to 99 min.", "BoltzTraP2, band interpolation and Boltzmann transport (22 atoms, 62 bands, 28 irreducible k-points): 7 s on 4 vCPUs (AMD EPYC).", "BoltzTraP2, band interpolation and search for valleys (22 atoms, 62 bands, 28 irreducible k-points): 2 s on 4 vCPUs (AMD EPYC).", "Together these used 54 vCPU-hours."]}}